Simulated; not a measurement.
{"formula": "HfZr2TiN", "space_group": "P4/mmm", "property": "optical response and colour of a metal", "method": {"name": "r²SCAN", "program": "dft", "known_error": "In our tests on 21 metals, its reflectance near 633 nm missed the measured one by 4 percentage points in the median, but by 19 to 28 in copper, TiN and AuAl₂, and in an earlier test by 38 in VN."}, "notes": ["The spectrum is that of independent particles, without local fields or spin–orbit coupling. The free electrons' damping isn't calculated, but taken as 0.1 eV. The transitions between bands are smeared by 0.1 eV, and their lifetimes, which would smooth peaks and dips, are left out.", "A reflectance is a flat surface's at normal incidence, and the colour is that of its mirror reflection in daylight. They and ε are means over polarisations. The film is free-standing and has that mean ε, and the sunlight is AM1.5G. The sphere is far smaller than the wavelength, and a value for a range is a mean over photon energy. The dip is the lowest clear local minimum from 390 to 750 nm, and its place is only rough.", "These are the figures of the magnetic order that is given, and can change much with that order. The plasma energy and colour can be far off if the moments are false.", "The lowest plasmon is taken as the first energy at which ε₁ rises through zero with an ε₂ under 2, or under 5 if that zero is sharp. The strongest peak of energy loss can lie far higher. Over 8 eV ε₁ often grazes zero, so the plasmon can be many eV wide, and another zero could have counted. Its energy hasn't been tested against measurement.", "The remaining notes are on the crystal's structure and ground state.", "r²SCAN can give a metal moments that are too large, or that the real one lacks, and can choose the wrong order."], "structure": {"cell": {"a": 4.53, "c": 4.399}, "sites": [["Hf", "1a", 0, 0, 0], ["Zr", "2e", 0, 0.5, 0.5], ["Ti", "1c", 0.5, 0.5, 0], ["N", "1b", 0, 0, 0.5]], "relaxed_in": "r²SCAN", "starting_structure": "a calculated one from the Alexandria database"}, "values": {"unscreened_plasma_energy_of_free_electrons_eV": 3.0, "least_unscreened_plasma_energy_over_polarisations_eV": 2.92, "polarisation_of_plasmon_and_onset": "none, as they are those of the mean ε", "lowest_plasmon_eV": 17.07, "interband_onset_eV": null, "reflectance_percent": {"450 nm": 45, "550 nm": 49, "633 nm": 51, "650 nm": 52}, "permittivity_at_633_nm": {"ε1": -0.53, "ε2": 16}, "dip_in_reflectance": {"wavelength_nm": 480, "reflectance_percent": 45}, "interband_ε2": {"0.5 eV": 55, "0.75 eV": 55, "1 eV": 38, "1.25 eV": 32, "1.5 eV": 24, "2 eV": 16, "3 eV": 15, "5 eV": 7.9}, "plasmonic_quality_−ε1/ε2_at_633_nm": 0.03, "colour_CIELAB": {"L*": 75, "a*": 1, "b*": 3, "C*": 3}, "sunlight_absorbed_by_an_opaque_piece_percent": 44, "daylight_through_a_10_nm_film_percent": 29, "width_of_hyperbolic_range_eV": 0.0, "absorption_of_a_small_sphere_in_water_um2_per_um3": {"400 to 700 nm": 16, "700 to 1350 nm": 5.5}, "mean_interband_ε2_from_800_to_2500_nm": 40}, "ground_state": {"method": "r²SCAN", "program": "dft", "energy_above_hull_meV_per_atom": 90, "magnetic_order": "antiferromagnetic"}, "notes_on_the_results": {"notes": ["The free electrons' plasma energy is 3.00 eV (3.0 across c and 2.9 along c). The mean ε₁ first rises through zero at 0.44 eV, but with an ε₂ of 65 that is too damped to count as a plasmon. The lowest zero that is sharp, or has little loss, is the plasmon at 17.07 eV.", "The mean ε₂ of the transitions between bands is already over 1 at 0.3 eV, the lowest energy that is looked at, so no onset is given. A clear window, in which it stays under 1 just above the plasmon, is looked for only where the plasmon lies under 5 eV.", "At 633 nm, by axis, ε is −1.1 + 16i across c and 0.69 + 16i along c.", "The absorption of a small sphere of it in water has no strong, clear peak between 0.5 and 5 eV, but rises to 67 μm² per μm³ by 5 eV. The sphere's plasmon needs ε₁ near −3.5 and a small ε₂.", "From 1.54 eV to 2.38 eV, ε₁ is negative for one polarisation and positive for another, and that is the widest of several such stretches. But to count as hyperbolic it has to be larger in size than ε₂ in both, and no such range is 0.05 eV wide. Within that stretch it comes nearest at 1.68 eV, where ε is −4.5 + 20i across c and 1.8 + 20i along c."]}, "run_times": {"this_property": ["r²SCAN single point with independent-particle optics (10 atoms, 8×8×8 k-mesh, 163 bands, k·p interpolation between the k-points, spin-polarised): 1.9 min on 16 vCPUs (Intel Xeon)."]}}